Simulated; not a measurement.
{"formula": "C28H28N2O8", "space_group": "P-1", "property": "refractive index and optical absorption", "method": {"name": "r²SCAN+rVV10 by independent particles, moved to HSE06's gap, without excitons, local fields, phonons or spin–orbit coupling", "program": "dft", "known_error": "In our tests on three crystals of molecules or rare-gas atoms the refractive index was 6 to 9% too high, partly because their relaxed cells are denser than the measured ones."}, "notes": ["Local fields, which are strong in a molecule or a molecular ion, would lower the index most along its bonds, and can halve the birefringence, though they hardly changed a carbonate's.", "The onsets rest on HSE06's gap, which is too narrow in such crystals, and leave out excitons, which lower a real edge and so take back much of that error, or reverse it. In our two tests, that gap lay 0.3 and 0.4 eV above the measured edge of absorption.", "The remaining notes are on the crystal's structure and ground state.", "In a crystal of molecules, the gap in r²SCAN+rVV10 was typically 35 to 45% narrower than by G₀W₀ in our tests."], "structure": {"cell": {"a": 6.629, "b": 9.953, "c": 10.806, "alpha": 114.23, "beta": 91.34, "gamma": 106.94}, "sites": [["C", "2i", 0.0588, 0.2785, 0.2618], ["C", "2i", 0.1225, 0.8269, 0.9646], ["C", "2i", 0.1642, 0.425, 0.3904], ["C", "2i", 0.2008, 0.7691, 0.0586], ["C", "2i", 0.2196, 0.5703, 0.3888], ["C", "2i", 0.2662, 0.1704, 0.7998], ["C", "2i", 0.2893, 0.9048, 0.4419], ["C", "2i", 0.3246, 0.5319, 0.6128], ["C", "2i", 0.3437, 0.7023, 0.5049], ["C", "2i", 0.3589, 0.342, 0.8392], ["C", "2i", 0.3657, 0.0486, 0.4387], ["C", "2i", 0.3854, 0.5129, 0.7373], ["C", "2i", 0.3966, 0.6812, 0.6196], ["C", "2i", 0.4227, 0.8554, 0.5033], ["H", "2i", 0.0025, 0.8818, 1.0033], ["H", "2i", 0.0687, 0.6852, 0.0747], ["H", "2i", 0.0932, 0.1278, 0.7703], ["H", "2i", 0.1231, 0.8326, 0.4016], ["H", "2i", 0.1748, 0.579, 0.2961], ["H", "2i", 0.253, 0.9104, 0.9467], ["H", "2i", 0.2756, 0.8671, 0.1585], ["H", "2i", 0.2601, 0.0901, 0.3962], ["H", "2i", 0.3023, 0.1494, 0.8879], ["H", "2i", 0.3028, 0.4123, 0.9298], ["H", "2i", 0.3184, 0.7137, 0.0154], ["H", "2i", 0.3334, 0.1028, 0.7143], ["H", "2i", 0.4941, 0.7779, 0.7131], ["H", "2i", 0.4667, 0.6158, 0.1395], ["O", "2i", 0.0272, 0.6925, 0.8337], ["O", "2i", 0.0557, 0.1501, 0.2455], ["O", "2i", 0.2935, 0.369, 0.7246], ["O", "2i", 0.4908, 0.3814, 0.162], ["N", "2i", 0.2135, 0.4047, 0.5003]], "relaxed_in": "r²SCAN+rVV10", "starting_structure": "a measured one from the Crystallography Open Database"}, "values": {"refractive_index_at_long_wavelengths": 1.73, "electronic_permittivity": 3.01, "refractive_index_at_589_nm": 1.79, "refractive_index_at_589_nm_by_polarisation": {"at 28° from a": 1.54, "at 38° from c": 1.84, "at 17° from b": 1.96}, "birefringence_at_long_wavelengths": 0.35, "birefringence_at_589_nm": 0.416, "abbe_number": 18, "onset_of_direct_absorption_at_1_per_μm_eV": 3.88, "onset_above_band_gap_eV": 0.09, "onset_of_direct_absorption_at_10_per_μm_eV": 3.96, "direct_absorption_at_589_nm_per_μm": 0, "efficiency_of_an_ideal_solar_cell_0.5_μm_thick_by_direct_absorption_percent": 0.1}, "ground_state": {"method": "r²SCAN+rVV10", "program": "dft", "energy_above_hull_meV_per_atom": 196, "magnetic_order": "none"}, "notes_on_the_results": {"notes": ["Every transition is moved up by 0.73 eV, which makes the least direct gap 3.85 eV, as in HSE06. The band gap in HSE06 is 3.78 eV, and without phonons nothing is absorbed between the two.", "The transition across r²SCAN+rVV10's least direct gap, at Γ, is forbidden or nearly so: its Kane energy 2|p|²/m is under 0.01 eV. The first transition at that point whose mean Kane energy is 1 eV or more lies 0.12 eV higher.", "Some polarisation reaches 1 per μm at 3.86 eV, and at 4.24 eV all of them do, a spread of 0.38 eV. The first polarisation lies at 19° from b and the last at 20° from a, 83° apart.", "Up to 11 eV, the mean ε₂, smoothed by 0.1 eV, has 6 peaks, of which the lowest in energy and the most prominent are 3.0 at 4.1 eV, 3.6 at 5.3 eV, 2.6 at 6.1 eV and 1.2 at 9.2 eV."]}, "run_times": {"this_property": ["HSE06 single point with band energies (66 atoms, 12 k-points, bands at 6 k-points): 16 s on 32 vCPUs (AMD EPYC).", "r²SCAN+rVV10 single point with independent-particle optics (66 atoms, 36 k-points, 18-point k-mesh for the optics, 252 bands, k·p interpolation between the k-points): 27 s on 16 vCPUs (AMD EPYC).", "r²SCAN+rVV10 single point with independent-particle optics (66 atoms, 36 k-points, 1 k-point for the optics, 91 empty bands): 45 s on 16 vCPUs (Intel Xeon).", "Together these used 28 vCPU-minutes."]}}